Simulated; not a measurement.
{"formula": "Cu2ZnO4", "space_group": "I4_1/a", "property": "band gap under pressure", "method": {"name": "r²SCAN, from cells of slightly less and more volume with the shape and atoms relaxed, at 0 K", "program": "dft", "known_error": "In our tests of r²SCAN on nine mostly stiff crystals without moments, the gap's dE/d ln V was on average 1.0 eV from the measured one and its dE/dP 7 meV per GPa, though a soft crystal's error per GPa can be many times that."}, "notes": ["The remaining notes are on the crystal's structure and ground state.", "The gap of an oxide of Zn, Cd, In or tetravalent Sn in r²SCAN is often half the real one."], "caution": "Some of these results are doubtful; see the notes after them.", "values": {"gap_slope_with_pressure_meV_per_GPa": 6.7, "gap_slope_with_log_volume_eV": -1.04, "least_direct_gap_slope_with_log_volume_eV": -0.33, "hydrostatic_bulk_modulus_GPa": 155}, "structure": {"origin_choice": 2, "cell": {"a": 5.924, "c": 8.123}, "sites": [["Cu", "8c", 0, 0, 0], ["Zn", "4b", 0, 0.25, 0.625], ["O", "16f", 0.0654, 0.0016, 0.2213]], "relaxed_in": "r²SCAN", "starting_structure": "a calculated one from the Materials Project"}, "ground_state": {"method": "r²SCAN", "program": "dft", "energy_above_hull_meV_per_atom": 79, "band_gap_eV": 0.32, "magnetic_order": "none"}, "notes_on_the_results": {"notes": ["With 1% less and more volume (steps of 0.01 in ln V), and the shape and atoms relaxed, the pressure changes by +1.55 and −1.55 GPa, which is a bulk modulus of 155 GPa. Each 1% of volume changes a by 0.56% and c by −0.12%.", "The r²SCAN gap changes by +11 meV when squeezed and by −10 meV when stretched, so dE/d ln V is −1.04 eV and dE/dP is 6.7 meV per GPa.", "The least direct gap changes by +4 meV when squeezed and by −3 meV when stretched, so its dE/d ln V is −0.33 eV and its dE/dP is 2.1 meV per GPa.", "A slope of under 1 eV in the volume is within the method's error, so even its sign is unsure.", "The remaining notes are on the crystal's structure and ground state.", "The crystal lies 79 meV per atom above another structure of this formula, one from the Materials Project in space group Fd-3m."]}, "run_times": {"this_property": ["r²SCAN relaxation in a fixed cell, 7 runs (14 atoms, 7×7×7 k-mesh): from 5 s (1 step) to 12 s (4 steps) on 16 vCPUs (AMD EPYC), summing to 58 s.", "r²SCAN single point with band energies, 3 runs (14 atoms, bands at 47 k-points): from 11 s (144 k-points) to 20 s (192 k-points) on 4 vCPUs (AMD EPYC), summing to 51 s.", "Together these used 19 vCPU-minutes."]}}